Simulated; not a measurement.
{"formula": "ZrRuGa5", "space_group": "P4/mmm", "property": "optical response and colour of a metal", "method": {"name": "r²SCAN", "program": "dft", "known_error": "In our tests on 21 metals, its reflectance near 633 nm missed the measured one by 4 percentage points in the median, but by 19 to 28 in copper, TiN and AuAl₂, and in an earlier test by 38 in VN."}, "notes": ["The spectrum is that of independent particles, without local fields or spin–orbit coupling. The free electrons' damping isn't calculated, but taken as 0.1 eV. The transitions between bands are smeared by 0.1 eV, and their lifetimes, which would smooth peaks and dips, are left out.", "A reflectance is a flat surface's at normal incidence, and the colour is that of its mirror reflection in daylight. They and ε are means over polarisations. The film is free-standing and has that mean ε, and the sunlight is AM1.5G. The sphere is far smaller than the wavelength, and a value for a range is a mean over photon energy. The dip is the lowest clear local minimum from 390 to 750 nm, and its place is only rough.", "The lowest plasmon is taken as the first energy at which ε₁ rises through zero with an ε₂ under 2, or under 5 if that zero is sharp. The strongest peak of energy loss can lie far higher. Over 8 eV ε₁ often grazes zero, so the plasmon can be many eV wide, and another zero could have counted. Its energy hasn't been tested against measurement."], "values": {"unscreened_plasma_energy_of_free_electrons_eV": 5.28, "least_unscreened_plasma_energy_over_polarisations_eV": 4.86, "polarisation_of_plasmon_and_onset": "across c", "lowest_plasmon_eV": 15.14, "interband_onset_eV": null, "reflectance_percent": {"450 nm": 45, "550 nm": 45, "633 nm": 51, "650 nm": 51}, "permittivity_at_633_nm": {"ε1": 0.7, "ε2": 18}, "dip_in_reflectance": {"wavelength_nm": 520, "reflectance_percent": 44}, "interband_ε2": {"0.5 eV": 59, "0.75 eV": 30, "1 eV": 19, "1.25 eV": 18, "1.5 eV": 16, "2 eV": 17, "3 eV": 15, "5 eV": 11}, "colour_CIELAB": {"L*": 74, "a*": 5, "b*": 1, "C*": 5}, "sunlight_absorbed_by_an_opaque_piece_percent": 43, "daylight_through_a_10_nm_film_percent": 29, "width_of_hyperbolic_range_eV": 0.0, "absorption_of_a_small_sphere_in_water_um2_per_um3": {"400 to 700 nm": 14, "700 to 1350 nm": 7.2}, "mean_interband_ε2_from_800_to_2500_nm": 25}, "structure": {"cell": {"a": 4.183, "c": 6.746}, "sites": [["Zr", "1a", 0, 0, 0], ["Ru", "1b", 0, 0, 0.5], ["Ga", "1c", 0.5, 0.5, 0], ["Ga", "4i", 0, 0.5, 0.299]], "relaxed_in": "r²SCAN", "starting_structure": "a calculated one from the Alexandria database"}, "ground_state": {"method": "r²SCAN", "program": "dft", "energy_above_hull_meV_per_atom": 32, "magnetic_order": "none"}, "notes_on_the_results": {"notes": ["The free electrons' plasma energy is 5.28 eV (5.5 across c and 4.9 along c). The plasmon is given for light polarised across c, where the crystal conducts best. That polarisation's ε₁ first rises through zero at 1.60 eV, but with an ε₂ of 16 that is too damped to count as a plasmon. The lowest zero that is sharp, or has little loss, is the plasmon at 15.14 eV.", "Up to 8 eV, the mean ε₂ of the transitions between bands has a local peak of 18 at 3.5 eV. For light polarised across c, the ε₂ of the transitions between bands is already over 1 at 0.3 eV, the lowest energy that is looked at, so no onset is given. A clear window, in which it stays under 1 just above the plasmon, is looked for only where the plasmon lies under 5 eV.", "At 633 nm, by axis, ε is −0.96 + 17i across c and 4.0 + 18i along c. Depending on the polarisation, it reflects 53% across c and 49% along c, a contrast of 4 points.", "The absorption of a small sphere of it in water has no strong, clear peak between 0.5 and 5 eV, but rises to 49 μm² per μm³ by 5 eV. The sphere's plasmon needs ε₁ near −3.5 and a small ε₂.", "From 3.15 eV to 3.61 eV, ε₁ is negative for one polarisation and positive for another, and that is the widest of several such stretches. But to count as hyperbolic it has to be larger in size than ε₂ in both, and no such range is 0.05 eV wide. Within that stretch it comes nearest at 3.52 eV, where ε is 2.8 + 20i across c and −0.84 + 15i along c."]}, "run_times": {"this_property": ["r²SCAN single point with independent-particle optics (7 atoms, 512 k-points, 94 bands, k·p interpolation between the k-points): 66 s on 4 vCPUs (AMD EPYC)."]}}